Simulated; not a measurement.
{"formula": "C15H16N2O5S", "space_group": "P-1", "property": "Bader charges", "method": {"name": "r²SCAN+rVV10, with Bader's analysis of the density", "program": "our DFT code", "known_error": "In our tests on over 100 crystals, our DFT code's and VASP's mean charges of an element differed by 0.01 e in the median, and by about 0.3 e at most, in perchlorates, where our DFT code's match a calculation with all the electrons."}, "notes": ["Sites are numbered by element in the order of the structure's list, and are given only where an element's atoms differ by 0.05 e or more.", "A Bader charge is not an oxidation state: in a salt it's usually smaller, and in an alloy it also counts how the atoms share the space.", "Our own script averages the atoms' charges, and gives any maximum of the density on a bond between two like atoms of a non-metal or metalloid to those atoms.", "The remaining notes are on the crystal's structure and ground state.", "In a crystal of molecules, the gap in r²SCAN+rVV10 was typically 35 to 45% narrower than by G₀W₀ in our tests."], "values": {"mean_charges_e": {"C": 0.46, "H": 0.08, "O": -1.19, "N": -1.29, "S": 0.36}, "charges_of_unlike_sites_e": {"C1": 0.43, "C2": -0.01, "C3": 0.41, "C4": 0.56, "C5": 0.52, "C6": 1.59, "C7": -0.04, "C8": 0.34, "C9": -0.04, "C10": 1.46, "C11": 0.96, "C12": 1.01, "C13": -0.22, "C14": -0.02, "C15": -0.02, "H1": 0.05, "H2": 0.09, "H3": 0.07, "H4": 0.05, "H5": 0.03, "H6": 0.06, "H7": 0.1, "H8": 0.08, "H9": 0.1, "H10": 0.08, "H11": 0.06, "H12": 0.07, "H13": 0.04, "H14": 0.16, "H15": 0.09, "H16": 0.1, "O1": -1.16, "O2": -1.23, "O3": -1.16, "O4": -1.22, "O5": -1.18}, "mean_basin_volumes_Å3": {"C": 8.9, "H": 6.2, "O": 15.6, "N": 13.0, "S": 25.4}}, "structure": {"cell": {"a": 8.804, "b": 9.389, "c": 9.921, "alpha": 71.24, "beta": 80.05, "gamma": 76.51}, "sites": [["C", "2i", 0.0727, 0.3648, 0.1918], ["C", "2i", 0.1109, 0.0493, 0.316], ["C", "2i", 0.1259, 0.118, 0.6414], ["C", "2i", 0.1319, 0.8932, 0.3897], ["C", "2i", 0.2375, 0.1242, 0.2867], ["C", "2i", 0.2354, 0.8439, 0.9685], ["C", "2i", 0.2813, 0.9712, 0.0013], ["C", "2i", 0.2798, 0.8137, 0.4318], ["C", "2i", 0.2711, 0.5886, 0.297], ["C", "2i", 0.2927, 0.542, 0.4523], ["C", "2i", 0.3161, 0.6159, 0.6567], ["C", "2i", 0.3425, 0.6526, 0.8567], ["C", "2i", 0.3459, 0.4999, 0.9101], ["C", "2i", 0.3851, 0.0451, 0.329], ["C", "2i", 0.4047, 0.8902, 0.4014], ["H", "2i", 0.0022, 0.3608, 0.2946], ["H", "2i", -0.0028, 0.1106, 0.2827], ["H", "2i", 0.0148, 0.3248, 0.1257], ["H", "2i", 0.0889, 0.4816, 0.1358], ["H", "2i", 0.0997, 0.0865, 0.7579], ["H", "2i", 0.1843, 0.0165, 0.6085], ["H", "2i", 0.1765, 0.0498, 0.0264], ["H", "2i", 0.1457, 0.6265, 0.285], ["H", "2i", 0.199, 0.2044, 0.6046], ["H", "2i", 0.3156, 0.4886, 0.2589], ["H", "2i", 0.3545, 0.0296, 0.9088], ["H", "2i", 0.3524, 0.9262, 0.0913], ["H", "2i", 0.3306, 0.6822, 0.2351], ["H", "2i", 0.36, 0.4249, 0.0171], ["H", "2i", 0.4807, 0.1067, 0.3077], ["H", "2i", 0.5169, 0.8263, 0.4377], ["O", "2i", 0.0168, 0.8108, 0.4235], ["O", "2i", 0.1042, 0.8243, 0.972], ["O", "2i", 0.2265, 0.2755, 0.2154], ["O", "2i", 0.3042, 0.4086, 0.5278], ["O", "2i", 0.366, 0.7465, 0.9303], ["N", "2i", 0.2985, 0.6546, 0.512], ["N", "2i", 0.3247, 0.7194, 0.7157], ["S", "2i", 0.3264, 0.431, 0.7735]], "relaxed_in": "r²SCAN+rVV10", "starting_structure": "a measured one from the Crystallography Open Database"}, "ground_state": {"method": "r²SCAN+rVV10", "program": "our DFT code", "energy_above_hull_meV_per_atom": 245, "magnetic_order": "none"}, "notes_on_the_results": {"notes": ["The basins leave out 4% of the cell, where the density is under 0.001 electrons per bohr³.", "The remaining notes are on the crystal's structure and ground state.", "Its volume ends 6% smaller than in the measured structure from which it began. The calculation leaves out thermal and zero-point expansion."]}, "run_times": {"this_property": ["Our DFT code, r²SCAN+rVV10 single point with Bader charges (78 atoms, 60 k-points): 27 s on 16 vCPUs (AMD EPYC)."]}}